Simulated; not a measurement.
{"formula": "Ag2ZnSbS4", "space_group": "I-4", "property": "Mössbauer parameters", "of": {"nucleus": "121Sb"}, "method": {"name": "r²SCAN", "program": "dft", "known_error": "In our tests its isomer shifts missed 16 measured ones by 0.5 mm/s on average, and its quadrupole couplings missed 83 measured ones of various elements, three of them Sb's, by 10% in the median."}, "notes": ["The parameters are for atoms at rest. Velocities are for the γ ray of 37.13 keV. The coupling is eQVzz, for the ground level's tabulated quadrupole moment Q of −543 mb (Stone, IAEA, INDC(NDS)-0833, 2021).", "The hyperfine field rests on the calculated magnetic order, leaves out its orbital and dipolar parts, and isn't given as a value. At Sb in Pd₂MnSb it was 15% too large (Phys. Rev. C 13, OSTI 7362589).", "The isomer shift is against InSb, from the density at the nucleus by a straight line that is fitted to the measured shifts of 16 sites. In our tests that line put InSb itself at +0.47 mm/s, and not at zero. How well it ranks similar crystals hasn't been tested.", "Spin–orbit coupling is left out, which can move the gradients at and beside Sb. In our tests it moved some heavy elements' by next to nothing, and Bi's in Bi₂Se₃ by over half.", "The gradients are those of the magnetic state, whose order, uneven filling of the orbitals or slight distortion can give a site a gradient or an asymmetry that the structure's symmetry forbids."], "caution": "The crystal's structure or ground state is in some doubt; see the notes after the results.", "structure": {"cell": {"a": 5.835, "c": 11.122}, "sites": [["Ag", "2a", 0, 0, 0], ["Ag", "2c", 0, 0.5, 0.25], ["Zn", "2b", 0, 0, 0.5], ["Sb", "2d", 0, 0.5, 0.75], ["S", "8g", 0.2333, 0.236, 0.6179]], "relaxed_in": "r²SCAN", "starting_structure": "a calculated one from the Alexandria database"}, "values": {"sites": {"Sb": {"isomer_shift_mm_per_s": -4.76, "quadrupole_coupling_mm_per_s": 0.51, "Vzz_1e21_V_per_m2": -1.16, "asymmetry": 0, "Vzz_axis": "along c", "contact_hyperfine_field_T": null}}}, "ground_state": {"method": "r²SCAN", "program": "dft", "energy_above_hull_meV_per_atom": 104, "magnetic_order": "ferromagnetic", "kind_of_order_is_decided_in_this_method": false}, "notes_on_the_results": {"notes": ["At Sb the calculation gives a contact hyperfine field of +322.2 T, counted as positive along the crystal's net spin moment.", "By Löwdin's projections, Sb's valence shell holds 1.75 s and 2.34 p electrons, of which the p orbital along the axis of Vzz holds 0.79 electrons, and the two across it 0.78 each on average. These counts move charge from anions to cations, so they compare only between sites with like neighbours, and to about 0.03 electron. In our tests an imbalance of under 0.2 electron followed the gradient poorly. In a few test crystals an s electron was worth about −19 mm/s of shift, and a p electron +1.", "The remaining notes are on the crystal's structure and ground state.", "The magnetic order is undecided, since no order with opposed spins was tried. DFT often gives a metal weak moments that the real one lacks, so this one's may not be real."]}, "run_times": {"this_property": ["r²SCAN single point with electric field gradients, 2 runs (8 atoms, spin-polarised): 55 s (972 k-points) and 1.7 min (2,000 k-points) on 16 vCPUs (AMD EPYC).", "r²SCAN single point (8 atoms, 432 k-points, spin-polarised): 32 s on 16 vCPUs (AMD EPYC).", "Together these used 50 vCPU-minutes."]}}